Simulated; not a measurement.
{"formula": "NiPtTe2", "space_group": "R3m", "property": "plasma frequency and Fermi velocity", "method": {"name": "r²SCAN+rVV10", "program": "The DFT code and BoltzTraP2 26.3.1", "known_error": "In our tests on 28 metals, its plasma frequencies missed the measured ones by 13% in the median and were mostly too high, most of all in the magnets Fe and FeSn, at 1.7 and 2.6 times the measured."}, "notes": ["BoltzTraP2 interpolated the bands from 290 irreducible k-points. The sums over the Fermi surface are at 300 K, without spin–orbit coupling. The plasma frequency is Drude's, unscreened. All electrons are taken to have one mean free path λ, which isn't calculated. Correlations that make electrons heavier are left out."], "structure": {"cell": {"a": 3.879, "c": 19.667}, "sites": [["Ni", "3a", 0, 0, 0], ["Pt", "3a", 0, 0, 0.2673], ["Te", "3a", 0, 0, 0.5325], ["Te", "3a", 0, 0, 0.7212]], "relaxed_in": "r²SCAN+rVV10", "starting_structure": "a calculated one from the Alexandria database"}, "values": {"plasma_frequency_eV": 5.66, "rms_fermi_velocity_1e5_m_per_s": 7.43, "resistivity_times_mean_free_path_1e-16_ohm_m2": 11.6, "lowest_plasma_frequency_eV": 4.47, "highest_plasma_frequency_eV": 6.17, "resistivity_times_mean_free_path_along_best_axis_1e-16_ohm_m2": 9.79, "resistivity_times_mean_free_path_along_worst_axis_1e-16_ohm_m2": 18.7}, "ground_state": {"method": "r²SCAN+rVV10", "program": "dft", "energy_above_hull_meV_per_atom": 79, "magnetic_order": "none"}, "notes_on_the_results": {"notes": ["The plasma frequency is 6.17 eV in the ab plane and 4.47 along c, with a root mean square of 5.66. On their own k-mesh, these sums have 0.47 states per eV and atom at the Fermi level.", "The resistivity times λ is 9.79 × 10⁻¹⁶ Ω m² in the ab plane and 18.7 along c, with a harmonic mean of 11.6."]}, "run_times": {"this_property": ["r²SCAN+rVV10 single point with band energies, 3 runs (4 atoms, 500 k-points): from 15 s (bands at 98 k-points) to 52 s (bands at 320 k-points) on 4 vCPUs (Intel Xeon), summing to 92 s.", "BoltzTraP2, band interpolation and Boltzmann transport, 2 runs (4 atoms, 4 bands): 8 s (290 irreducible k-points) and 9 s (98 irreducible k-points) on 4 vCPUs (AMD EPYC).", "Together these used 7.3 vCPU-minutes."]}}